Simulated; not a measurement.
{"subject": "A step of wet etching: the Si–H bond of Si(OSiH₃)₃–H, attacked in water by HOCl, as an oxidant, with 3 further water molecules", "context": "The cluster is a free molecule that stands for one site of silicon's native oxide, with no lattice to hold it. The etchant is met in hypochlorite baths. Clusters and etchants are crossed systematically, so this needn't be a workable etch, and one step's rate isn't a film's etch rate.", "cluster_smiles": "[SiH3]O[Si:1](O[SiH3])(O[SiH3])[H:2]", "etchant_smiles": "[OH:3][Cl:4]", "numbered_atoms": "1 is the centre, 2 leaves it, and 3 or an atom like it attacks, and parts from 4. Protons on N, O, S and halogens are free to move, so the names are of the starting forms.", "total_charge": 0, "method": {"search": "A learned potential (OrbMol-v2), with a correction for the solvent that we fitted to DFT, searched at random for the complexes, intermediates and saddles, with protons passing directly or by way of the other molecules. It kept only paths on which the named etchant breaks the named bond, though a water may bind the centre too, and which leave the cluster's other bonds whole. So an attack by another of the molecules, on another bond or on a capping group may be faster. Most of that search ran on a quicker network that we taught to copy the potential, which then refined the lowest. All structures are closed shells, so no path by way of radicals, or of the solid's own electrons and holes, was searched.", "structures_and_vibrations": "B3LYP-D4 in PySCF, in a C-PCM continuum of water with SMD's radii (but at least 2 Å for metals), then converged the lowest candidates, followed each saddle downhill to both its ends by relaxations in short steps, and gave the vibrations, by differences of its forces. Its basis is def2-SVP on H to F, and def2-TZVP on heavier atoms without the main groups' f functions, with diffuse functions on N, chalcogens and halogens. Every structure, vibration and energy here is from DFT or beyond. ", "energies": "Final energies are single points by PySCF, in the def2-TZVPD basis with density fitting, in SMD's continuum of water at 25 °C, with SMD18's radii for Br and I and at least 2 Å for each metal. Elements past Kr have def2's scalar-relativistic core potentials, and there is no other relativity, no spin–orbit coupling and no counterpoise correction. The second continuum is C-PCM, with 1.2 times the van der Waals radii (1.32 Å for H, and at least 2.4 Å for metals) and no surface tensions. The values in a vacuum are on the same structures. There most ions with two or more negative charges don't bind their last electrons, which only the basis holds in. CCSD(T) is a composite estimate of its basis limit in a vacuum, with ωB97M-V's solvation energy added: Hartree–Fock in quadruple zeta, MP2's correlation extrapolated from triple and quadruple zeta (both by PySCF), and Psi4's DLPNO-CCSD(T) less its local MP2 in triple zeta, with its normal cut-offs, but for a tight one on pairs and looser ones on triples. The bases are jun-cc-pV(n+d)Z for H, B to F and Al to Cl, cc-pwCVnZ for the d block, and aug-cc-pwCVnZ less its highest diffuse shell for the heavier p block, with core potentials from Cu on. The d block's outer cores and the heavier p block's d shells are correlated, and other cores are frozen. On 14 small reactions of ours, the local approximation was 0.014 eV (0.6% of their mean size) from canonical CCSD(T) on average, and at most 0.04 eV (3%), and bound every complex a little too weakly.", "charges_and_bond_orders": "Charges, Wiberg's bond orders (both in intrinsic atomic orbitals) and frontier levels are ωB97M-V's in SMD. Atoms are numbered by their lines in that point's own structure, and angles are in degrees.", "free_energies": "A free energy adds to each method's energy the zero-point and thermal terms of a rigid rotor and harmonic oscillator, with Grimme's free-rotor entropy for soft modes, at 1 mol/L. Each state is the lowest arrangement that was found for it, with no symmetry number or entropy of conformers, so values are for one bond. Changes of conformer and of hydrogen bonds, the moves of protons away from an intermediate's centre or within the reactants' and products' complexes, and a metal's uptake of water are all taken to be fast.", "barriers_and_rates": "The barrier is the largest rise in free energy along the path, from the separate reactants, their complex, or any intermediate that is reached before that rise's top. B3LYP-D4, with estimated thermal terms, judges which minima off the path are so reached. But where such a minimum seemed deep enough to raise the barrier, and its way in lay within about 30 kJ/mol of that top, ωB97M-V at 25 °C settles it for all methods. Every method's barrier is along the path that is lowest by ωB97M-V, which needn't be its own lowest. Rates are Eyring's, with no tunnelling or recrossing. The continuum is that of pure water at 25 °C at every temperature, which is a rough stand-in for a hot or concentrated bath, and its own entropy is counted in the energy. Bringing molecules together costs a gas's entropy here, so a barrier from the separate reactants probably grows too fast with temperature, by roughly 15 kJ/mol in 100 K, and these rates give no reliable activation energy."}, "known_errors": "These calculations missed their check against measurements, in every method. On 31 measured rates of molecules in water, ωB97M-V's barriers are 13 kJ/mol (17%) off on average, which is over a hundredfold in rate. It orders 49 of 53 clearly different pairs of molecules' rates rightly, but its differences are about as far off as the measured ones are large. Against 19 etch rates of Si, Ge and their compounds, each taken as one site's barrier, it's 27 kJ/mol (30%) off, and orders only 16 of 21 clear pairs rightly, so it doesn't predict selectivities. Its 22 activation energies are 30 kJ/mol (51%) too low on average. No molecule tested an oxidation, fluoride's attack on Si, or any bond of Si or Ge but Si–O, and nothing tested HfO₂, ZrO₂, a low-k film or any III–V compound but AlN. For Si–Si and Si–H bonds, ωB97M-V's barriers are 4 kJ/mol (5%) off on average against five etch rates of silicon, in baths with no oxidant. The products' complex is the lowest oxidised form that was found, which may lie further steps beyond the last saddle. The search sought only the transfer of the oxidant's O, and not of its Cl, which may be much faster. In our own tests, three new searches in place of the one, with an earlier and less thorough way of following them up, moved 102 barriers by 4 kJ/mol (6%) on average, 13 of them by over 10, and by at most 26. Converging and vibrating the structures again in a triple-zeta basis on every atom moved 21 smaller cases' barriers by 1.2 kJ/mol (1.4%) on average, and by at most 4. The forces leave out the grid's response. Adding it, on a finer grid, moved 34 structures' free energies by 0.3 kJ/mol on average (0.4% of a typical barrier), and by at most 3.", "separate_reactants": {"about": "The zero of every level is the cluster alone at 1 mol/L, and the etchant together with its waters at 1 mol/L, each in the continuum.", "cluster": {"centre": "Si3", "centre's_charge": 1.69, "centre's_neighbours": [{"atoms": "Si3–H11", "group": "H, which leaves", "length_ang": 1.463, "bond_order": 0.85, "charge": -0.19}, {"atoms": "Si3–O2", "group": "O(Si)", "length_ang": 1.627, "bond_order": 0.73, "charge": -1.02, "hydrogen_bonds_accepted": 0, "angle_from_the_leaving_atom": 109}, {"atoms": "Si3–O4", "group": "O(Si)", "length_ang": 1.628, "bond_order": 0.73, "charge": -1.02, "hydrogen_bonds_accepted": 0, "angle_from_the_leaving_atom": 109}, {"atoms": "Si3–O6", "group": "O(Si)", "length_ang": 1.628, "bond_order": 0.73, "charge": -1.02, "hydrogen_bonds_accepted": 0, "angle_from_the_leaving_atom": 109}], "highest_filled_eV": -10.949, "lowest_empty_eV": 0.882}, "etchant_with_its_waters": {"molecules": "HOCl + 3 H₂O", "highest_filled_eV": -10.397}}, "mechanism": "oxidation in several steps", "lowest_path_found": [{"point": "the reactants' complex", "molecules": "Si₄H₁₀O₃ + HOCl + 3 H₂O", "free_energy_at_25_C_kJ_per_mol": {"ωB97M-V": 33.5, "PBE0-D3(BJ)": 37.9, "r²SCAN-D4": 34.6, "LC-ωPBE-D3(BJ)": 34.8, "ωB97M-V in C-PCM": 35.1}, "energy_without_thermal_terms_by_ωB97M-V_kJ_per_mol": -29.7, "centre": "Si3", "centre's_charge": 1.68, "centre's_neighbours": [{"atoms": "Si3–H8", "group": "H, which leaves", "length_ang": 1.466, "bond_order": 0.84, "charge": -0.2}, {"atoms": "Si3–O2", "group": "O(Si)", "length_ang": 1.619, "bond_order": 0.74, "charge": -1.01, "hydrogen_bonds_accepted": 0, "angle_from_the_leaving_atom": 109}, {"atoms": "Si3–O4", "group": "O(Si)", "length_ang": 1.639, "bond_order": 0.71, "charge": -1.0, "hydrogen_bonds_accepted": 1, "angle_from_the_leaving_atom": 108}, {"atoms": "Si3–O6", "group": "O(Si)", "length_ang": 1.621, "bond_order": 0.75, "charge": -1.01, "hydrogen_bonds_accepted": 0, "angle_from_the_leaving_atom": 109}]}, {"point": "saddle 1", "what": "Between the two ends of its descents, Si3–O9 forms and H29 moves from O9 to O13.", "unstable_mode_per_cm": "345i", "that_mode_mostly_changes": ["O9–H29", "O13–H29"], "free_energy_at_25_C_kJ_per_mol": {"ωB97M-V": 66.0, "PBE0-D3(BJ)": 64.3, "r²SCAN-D4": 57.0, "LC-ωPBE-D3(BJ)": 65.6, "ωB97M-V in C-PCM": 72.1}, "energy_without_thermal_terms_by_ωB97M-V_kJ_per_mol": 9.5, "note": "By ωB97M-V, with the thermal terms, it lies under a neighbouring minimum, and so is no barrier from that side.", "centre": "Si3", "centre's_charge": 1.61, "centre's_neighbours": [{"atoms": "Si3–H8", "group": "H, which leaves", "length_ang": 1.469, "bond_order": 0.83, "charge": -0.21}, {"atoms": "Si3–O2", "group": "O(Si)", "length_ang": 1.698, "bond_order": 0.61, "charge": -1.02, "hydrogen_bonds_accepted": 0, "angle_from_the_leaving_atom": 98}, {"atoms": "Si3–O4", "group": "O(Si)", "length_ang": 1.648, "bond_order": 0.7, "charge": -1.01, "hydrogen_bonds_accepted": 0, "angle_from_the_leaving_atom": 123}, {"atoms": "Si3–O6", "group": "O(Si)", "length_ang": 1.666, "bond_order": 0.67, "charge": -1.0, "hydrogen_bonds_accepted": 1, "angle_from_the_leaving_atom": 119}, {"atoms": "Si3–O9", "group": "O(Cl)", "length_ang": 2.122, "bond_order": 0.28, "charge": -0.64, "hydrogen_bonds_accepted": 1, "angle_from_the_leaving_atom": 80}], "other_changing_bonds": [{"atoms": "O9–H29", "length_ang": 1.251, "bond_order": 0.38}, {"atoms": "O13–H29", "length_ang": 1.166, "bond_order": 0.46}]}, {"point": "intermediate 1", "what": "an adduct", "molecules": "Si₄H₁₀O₄Cl⁻ + H₃O⁺ + 2 H₂O", "free_energy_at_25_C_kJ_per_mol": {"ωB97M-V": 76.5, "PBE0-D3(BJ)": 73.5, "r²SCAN-D4": 62.5, "LC-ωPBE-D3(BJ)": 76.2, "ωB97M-V in C-PCM": 84.7}, "energy_without_thermal_terms_by_ωB97M-V_kJ_per_mol": 7.7, "centre": "Si3", "centre's_charge": 1.6, "centre's_neighbours": [{"atoms": "Si3–H8", "group": "H, which leaves", "length_ang": 1.484, "bond_order": 0.79, "charge": -0.22}, {"atoms": "Si3–O2", "group": "O(Si)", "length_ang": 1.812, "bond_order": 0.47, "charge": -0.98, "hydrogen_bonds_accepted": 1, "angle_from_the_leaving_atom": 89}, {"atoms": "Si3–O4", "group": "O(Si)", "length_ang": 1.66, "bond_order": 0.69, "charge": -1.01, "hydrogen_bonds_accepted": 0, "angle_from_the_leaving_atom": 122}, {"atoms": "Si3–O6", "group": "O(Si)", "length_ang": 1.653, "bond_order": 0.69, "charge": -1.0, "hydrogen_bonds_accepted": 0, "angle_from_the_leaving_atom": 123}, {"atoms": "Si3–O9", "group": "O(Cl)", "length_ang": 1.834, "bond_order": 0.49, "charge": -0.71, "hydrogen_bonds_accepted": 1, "angle_from_the_leaving_atom": 79}]}, {"point": "saddle 2", "what": "Between the two ends of its descents, H8–O9 forms, Si3–H8 breaks and O9–Cl10 breaks.", "unstable_mode_per_cm": "397i", "that_mode_mostly_changes": ["H8–O9", "O9–Cl10"], "free_energy_at_25_C_kJ_per_mol": {"ωB97M-V": 123.8, "PBE0-D3(BJ)": 101.5, "r²SCAN-D4": 68.9, "LC-ωPBE-D3(BJ)": 139.7, "ωB97M-V in C-PCM": 133.4}, "energy_without_thermal_terms_by_ωB97M-V_kJ_per_mol": 60.9, "centre": "Si3", "centre's_charge": 1.68, "centre's_neighbours": [{"atoms": "Si3–H8", "group": "H, which leaves", "length_ang": 1.584, "bond_order": 0.55, "charge": -0.19}, {"atoms": "Si3–O2", "group": "O(Si)", "length_ang": 1.66, "bond_order": 0.67, "charge": -1.02, "hydrogen_bonds_accepted": 0, "angle_from_the_leaving_atom": 92}, {"atoms": "Si3–O4", "group": "O(Si)", "length_ang": 1.667, "bond_order": 0.66, "charge": -1.02, "hydrogen_bonds_accepted": 0, "angle_from_the_leaving_atom": 94}, {"atoms": "Si3–O6", "group": "O(Si)", "length_ang": 1.704, "bond_order": 0.59, "charge": -1.0, "hydrogen_bonds_accepted": 1, "angle_from_the_leaving_atom": 163}, {"atoms": "Si3–O9", "group": "O(Cl)", "length_ang": 1.722, "bond_order": 0.63, "charge": -0.65, "hydrogen_bonds_accepted": 1, "angle_from_the_leaving_atom": 66}], "other_changing_bonds": [{"atoms": "H8–O9", "length_ang": 1.805, "bond_order": 0.16}, {"atoms": "O9–Cl10", "length_ang": 1.92, "bond_order": 0.76}]}, {"point": "the products' complex", "molecules": "Si₄H₁₀O₄ + Cl⁻ + H₃O⁺ + 2 H₂O", "free_energy_at_25_C_kJ_per_mol": {"ωB97M-V": -356.4, "PBE0-D3(BJ)": -360.7, "r²SCAN-D4": -366.8, "LC-ωPBE-D3(BJ)": -360.2, "ωB97M-V in C-PCM": -350.8}, "energy_without_thermal_terms_by_ωB97M-V_kJ_per_mol": -430.5, "centre": "Si3", "centre's_charge": 1.94, "centre's_neighbours": [{"atoms": "Si3–H8", "group": "H(O), which leaves", "length_ang": 2.265, "bond_order": 0, "charge": 0.37}, {"atoms": "Si3–O2", "group": "O(Si)", "length_ang": 1.615, "bond_order": 0.74, "charge": -1.01, "hydrogen_bonds_accepted": 0}, {"atoms": "Si3–O4", "group": "O(Si)", "length_ang": 1.643, "bond_order": 0.69, "charge": -1.01, "hydrogen_bonds_accepted": 1}, {"atoms": "Si3–O6", "group": "O(Si)", "length_ang": 1.607, "bond_order": 0.75, "charge": -1.01, "hydrogen_bonds_accepted": 0}, {"atoms": "Si3–O9", "group": "OH", "length_ang": 1.631, "bond_order": 0.76, "charge": -0.9, "hydrogen_bonds_accepted": 1}]}], "barrier": {"at_25_C_kJ_per_mol": {"ωB97M-V": 123.8, "PBE0-D3(BJ)": 101.5, "r²SCAN-D4": 68.9, "LC-ωPBE-D3(BJ)": 139.7, "ωB97M-V in C-PCM": 133.4}, "range_over_the_methods_kJ_per_mol": 70.8, "that_range_as_percent_of_ωB97M-V's_barrier": 57, "by_ωB97M-V_it_runs": "from the separate reactants to saddle 2", "its_parts_by_ωB97M-V_kJ_per_mol": {"energy_in_a_vacuum": 107.6, "the_continuum": -46.7, "zero_point_energy": 1.9, "thermal_enthalpy": -3.1, "minus_T_times_entropy": 64.1}, "the_same_rise_by_the_structures'_B3LYP-D4_kJ_per_mol": 97.5}, "rates": [{"celsius": 25, "barrier_by_ωB97M-V_kJ_per_mol": 123.8, "log10_of_the_rate_per_second_with_1_mol_per_L_of_etchant": {"ωB97M-V": -8.9, "PBE0-D3(BJ)": -5.0, "r²SCAN-D4": 0.7, "LC-ωPBE-D3(BJ)": -11.7, "ωB97M-V in C-PCM": -10.6}, "log10_of_the_dilute_rate_constant_from_the_separate_reactants_by_ωB97M-V_L_per_mol_s": -8.9}, {"celsius": 80, "barrier_by_ωB97M-V_kJ_per_mol": 135.8, "log10_of_the_rate_per_second_with_1_mol_per_L_of_etchant": {"ωB97M-V": -7.2, "PBE0-D3(BJ)": -3.9, "r²SCAN-D4": 0.9, "LC-ωPBE-D3(BJ)": -9.6, "ωB97M-V in C-PCM": -8.6}}], "net_reaction": {"about": "That bond's reaction with the neutral reagent, between separate molecules in the continuum with no explicit water, each at 1 mol/L but for water, which is pure. The path's own products may differ from these, as by taking up water. Against eight measured equilibria, ωB97M-V's net reactions are 28 kJ/mol (109%) too favourable for the four in which HF replaces a borate's OH, and 6 (47%) off on average for the rest.", "smiles": "OCl + [SiH3]O[SiH](O[SiH3])O[SiH3] >> Cl + O[Si](O[SiH3])(O[SiH3])O[SiH3]", "free_energy_at_25_C_kJ_per_mol": {"ωB97M-V": -357.9, "PBE0-D3(BJ)": -353.1, "r²SCAN-D4": -359.6, "LC-ωPBE-D3(BJ)": -362.8, "CCSD(T)": -364.1, "ωB97M-V in C-PCM": -358.8}, "energy_without_thermal_terms_by_ωB97M-V_kJ_per_mol": -366.2}, "other_saddles_or_held_points": {"about": "These are the structures' own B3LYP-D4 energies, with no thermal terms, above the reactants' complex. None is on the paths above.", "list": [{"between": ["intermediate 1", "an adduct"], "is_a_saddle": true, "energy_kJ_per_mol": 40.4, "changing_bonds_ang": ["O–H 1.24", "O–H 1.18"]}, {"between": ["the products' complex", "an adduct"], "is_a_saddle": true, "energy_kJ_per_mol": 86.8, "changing_bonds_ang": ["Si–H 1.59", "O–H 1.53", "H–O 1.66", "O–Cl 1.99", "O–H 1.03"]}]}, "starts_in_the_search": 8212, "series": ["Si–H, with SiH₃ or OSiH₃ on the centre, in which what changes is the number of OSiH₃ groups on the centre", "Si(OSiH₃)₃–H with each etchant"], "structures_ang": {"the separate cluster": ["Si 1.276 -0.475 -2.249", "O 0.045 0.480 -1.705", "Si -1.075 0.769 -0.561", "O -0.399 1.595 0.669", "Si 0.950 1.862 1.581", "O -1.669 -0.642 -0.009", "Si -1.509 -1.902 1.044", "H 1.302 -1.741 -1.478", "H 2.558 0.246 -2.074", "H 1.051 -0.760 -3.684", "H -2.163 1.560 -1.137", "H 2.108 1.162 0.973", "H 0.714 1.347 2.949", "H 1.207 3.319 1.628", "H -1.102 -3.111 0.291", "H -2.815 -2.134 1.702", "H -0.480 -1.574 2.061"], "the reactants' complex": ["Si 2.134 1.567 0.870", "O 0.522 1.329 0.649", "Si -0.969 0.915 1.126", "O -1.704 0.107 -0.096", "Si -2.265 -1.405 -0.501", "O -0.937 0.010 2.471", "Si -0.224 -1.144 3.409", "H -1.752 2.127 1.389", "O 0.772 -1.724 0.395", "Cl 1.026 -3.407 0.414", "O 1.498 -1.100 -2.013", "O -1.469 1.856 -2.386", "O 1.250 1.528 -2.581", "H 2.456 1.454 2.313", "H 2.904 0.558 0.112", "H 2.479 2.926 0.391", "H -1.453 -1.953 -1.608", "H -2.233 -2.301 0.673", "H -3.664 -1.236 -0.962", "H 1.250 -1.061 3.302", "H -0.695 -2.487 3.010", "H -0.630 -0.877 4.810", "H 1.501 1.709 -3.499", "H 0.907 -1.552 -2.635", "H 1.056 -1.450 -0.544", "H -1.671 1.285 -1.619", "H -1.773 2.739 -2.125", "H 0.280 1.717 -2.538", "H 1.406 -0.131 -2.226"], "saddle 1": ["Si 1.850 0.524 -3.389", "O 1.269 0.264 -1.886", "Si 0.224 0.882 -0.698", "O -0.881 -0.340 -0.675", "Si -0.890 -1.889 -1.240", "O 1.289 0.816 0.581", "Si 2.944 0.953 0.589", "H -0.048 2.185 -1.319", "O -1.193 1.671 0.669", "Cl -0.797 3.185 1.333", "O 0.372 -1.037 2.522", "O -3.899 -1.330 1.538", "O -1.937 0.211 2.444", "H 3.335 0.522 -3.356", "H 1.393 -0.550 -4.306", "H 1.384 1.834 -3.917", "H 0.298 -2.635 -0.760", "H -2.117 -2.533 -0.714", "H -0.925 -1.913 -2.721", "H 3.335 1.274 1.981", "H 3.373 2.042 -0.319", "H 3.582 -0.320 0.181", "H 0.758 -0.400 1.882", "H 0.884 -0.921 3.337", "H -1.126 -0.362 2.594", "H -3.602 -1.892 0.803", "H -4.612 -0.790 1.162", "H -2.667 -0.380 2.092", "H -1.599 0.931 1.592"], "intermediate 1": ["Si 0.508 -2.559 -1.334", "O -0.219 -1.223 -0.686", "Si 0.425 -0.103 0.586", "O 0.501 1.181 -0.463", "Si 0.449 1.409 -2.089", "O 1.828 -0.967 0.711", "Si 3.153 -1.384 1.577", "H -0.779 -0.390 1.404", "O 0.735 0.970 2.040", "Cl 2.152 1.942 2.104", "O -1.508 2.586 1.806", "O -2.663 -0.747 -0.948", "O -3.038 1.599 -0.189", "H -0.443 -3.113 -2.331", "H 1.777 -2.221 -2.020", "H 0.771 -3.595 -0.305", "H 0.816 2.823 -2.345", "H -0.911 1.163 -2.628", "H 1.413 0.526 -2.792", "H 2.935 -1.182 3.030", "H 3.426 -2.821 1.328", "H 4.325 -0.590 1.136", "H -1.641 -0.992 -0.858", "H -0.697 2.050 1.973", "H -1.986 2.591 2.650", "H -3.167 -1.344 -0.366", "H -2.895 2.207 -0.931", "H -2.816 0.251 -0.610", "H -2.454 1.932 0.549"], "saddle 2": ["Si 1.711 -1.725 1.236", "O 0.625 -0.497 1.156", "Si 0.224 0.849 0.270", "O 1.437 1.984 0.141", "Si 1.917 3.300 1.006", "O 0.481 0.154 -1.265", "Si 1.179 0.736 -2.638", "H -0.447 1.535 1.530", "O -1.425 1.285 0.034", "Cl -2.375 1.037 -1.615", "O -2.143 -2.591 0.639", "O -3.032 -0.397 1.484", "O -0.736 -2.248 -1.401", "H 2.758 -1.394 2.235", "H 2.361 -1.964 -0.076", "H 1.005 -2.955 1.666", "H 3.089 3.884 0.313", "H 2.302 2.913 2.386", "H 0.831 4.310 1.075", "H 0.757 -0.151 -3.749", "H 2.659 0.704 -2.534", "H 0.748 2.125 -2.929", "H -2.859 -0.291 2.433", "H -2.523 -1.679 1.002", "H -2.897 -3.160 0.401", "H -2.488 0.297 1.038", "H -0.311 -1.349 -1.407", "H -1.281 -2.287 -2.202", "H -1.567 -2.426 -0.233"], "the products' complex": ["Si 0.794 3.953 -0.631", "O 0.091 2.492 -0.328", "Si 0.113 0.877 -0.358", "O 0.108 0.361 1.202", "Si -0.234 1.015 2.696", "O 1.435 0.327 -1.086", "Si 2.516 -0.702 -1.778", "H -1.146 -0.429 -1.713", "O -1.242 0.352 -1.100", "Cl -0.839 -2.156 -2.766", "O -2.964 -1.008 0.623", "O -1.464 -2.990 0.026", "O 0.624 -2.423 1.378", "H 2.106 3.748 -1.288", "H 0.977 4.664 0.655", "H -0.100 4.734 -1.516", "H 0.811 2.001 3.055", "H -0.239 -0.107 3.658", "H -1.559 1.676 2.658", "H 2.317 -0.727 -3.243", "H 3.873 -0.190 -1.473", "H 2.364 -2.060 -1.207", "H 0.595 -1.443 1.359", "H -3.881 -1.074 0.315", "H -2.524 -0.366 0.020", "H -1.242 -2.794 -0.946", "H -0.599 -2.814 0.566", "H 1.442 -2.666 0.915", "H -2.132 -2.252 0.305"]}, "run_times": ["search by a learned potential (OrbMol-v2) plus a model of solvation (29 atoms): 648 s on 32 vCPUs (AMD EPYC).", "convergence of saddles, with the descents to their ends, by B3LYP-D4 in C-PCM water, in PySCF, 5 runs (29 atoms): 810 to 1,632 s each on 16 vCPUs (AMD EPYC, Intel Xeon).", "relaxation of the lowest candidates by B3LYP-D4 in C-PCM water, in PySCF, 3 runs (29 atoms): 375 to 812 s each on 16 vCPUs (AMD EPYC, Intel Xeon).", "vibrations by B3LYP-D4 in C-PCM water, in PySCF, 5 runs (29 atoms): 652 to 815 s each on 32 vCPUs (AMD EPYC).", "def2-TZVPD single points in PySCF, in four functionals in SMD water, and in ωB97M-V also in C-PCM and a vacuum, 8 runs (29 atoms): 668 to 815 s each on 8 vCPUs (AMD EPYC, Intel Xeon).", "search by a learned potential (OrbMol-v2) plus a model of solvation, 3 runs (12 to 18 atoms): 213 to 254 s each on 16 vCPUs (AMD EPYC).", "relaxation of the lowest candidates by B3LYP-D4 in C-PCM water, in PySCF, 2 runs (17 to 18 atoms): 175 to 395 s each on 8 vCPUs (AMD EPYC).", "vibrations by B3LYP-D4 in C-PCM water, in PySCF, 2 runs (17 to 18 atoms): 191 to 315 s each on 16 vCPUs (AMD EPYC).", "relaxation of the lowest candidates by B3LYP-D4 in C-PCM water, in PySCF, 3 runs (2 to 12 atoms): 16 to 115 s each on 4 vCPUs (AMD EPYC).", "vibrations by B3LYP-D4 in C-PCM water, in PySCF, 3 runs (2 to 12 atoms): 7 to 210 s each on 4 vCPUs (AMD EPYC).", "search by a learned potential (OrbMol-v2) plus a model of solvation, 2 runs (2 to 3 atoms): 9 to 51 s each on 4 vCPUs (AMD EPYC).", "def2-TZVPD single points in PySCF, in four functionals in SMD water, and in ωB97M-V also in C-PCM and a vacuum, 5 runs (2 to 18 atoms): 9 to 286 s each on 4 vCPUs (AMD EPYC)."]}